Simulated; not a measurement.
{"formula": "BaSrBiSbO6", "space_group": "R3", "property": "Pockels effect", "method": {"name": "r²SCAN perturbation theory for χ⁽²⁾, the Raman tensors, the Born charges and the vibrations at Γ, in a clamped cell at 0 K and at low optical frequency", "program": "The DFT code, with our own scripts for combining those by Veithen, Gonze and Ghosez's formula", "known_error": "In our tests on ten bulk crystals with gaps over 1.5 eV in r²SCAN, a main entry was typically 16% from the measured one and 0.6 to 1.3 times it, but three or four times off against films of AlN and GaN, and other entries were rougher."}, "notes": ["r is in Voigt's notation, with x along a and z along c. Symmetry gives the entries that aren't listed, and all change sign in the inverted crystal.", "Each largest value is over all polarisations of the light and directions of the field. The field's sense, which isn't given, is the one that makes r positive, and its parts' signs follow that.", "A field E changes the refractive index n by −n³rE/2.", "Where a cation has a lone pair, as Pb, Bi and Sn can, r²SCAN can greatly overstate the polar distortion, as it did in PbTiO₃ and Sn₂P₂S₆.", "The tests that give the known error had no compound of Bi.", "The values leave out spin–orbit coupling.", "The remaining notes are on the crystal's structure and ground state.", "With spin–orbit coupling a gap in r²SCAN is usually too narrow, so it needn't be nearer the real one than the gap without."], "structure": {"cell": {"a": 6.05, "c": 14.47}, "sites": [["Ba", "3a", 0, 0, 0], ["Sr", "3a", 0, 0, 0.4884], ["Bi", "3a", 0, 0, 0.7485], ["Sb", "3a", 0, 0, 0.2491], ["O", "9b", 0.0333, 0.5758, 0.9984], ["O", "9b", 0.1036, 0.3654, 0.8382]], "relaxed_in": "r²SCAN", "starting_structure": "a calculated one from the Materials Project"}, "values": {"largest_r_pm_per_V": 3.34, "largest_n3r_pm_per_V": 34.3, "largest_n3r_over_the_permittivity_along_the_field_pm_per_V": 1.15, "of_the_largest_r": {"light_polarised": "at θ = 45° from z and φ = 1° from x", "field": "at θ = 55° from z and φ = −118° from x", "electrons_part_pm_per_V": 0.14, "ions_part_pm_per_V": 3.2, "clamped_permittivity_along_the_field": 30.1, "vibrations_that_give_most": [{"frequency_cm-1": 56, "part_pm_per_V": 2.49, "kinetic_energy": "78% on O and 16% on Sr"}, {"frequency_cm-1": 150, "part_pm_per_V": -0.74, "kinetic_energy": "42% on Sr and 39% on O"}, {"frequency_cm-1": 145, "part_pm_per_V": 0.59, "kinetic_energy": "32% on O, 21% on Bi, 19% on Sr, 15% on Ba and 12% on Sb"}]}, "r_pm_per_V": {"r33": -3.15, "r41": -1.6, "r22": -1.58, "r51": 0.92, "r11": 0.77, "r13": -0.73}, "electrons_parts_pm_per_V": {"r33": -0.4, "r41": 0.0, "r22": -0.19, "r51": -0.3, "r11": -0.04, "r13": -0.28}, "ions_parts_pm_per_V": {"r33": -2.74, "r41": -1.6, "r22": -1.38, "r51": 1.22, "r11": 0.81, "r13": -0.44}, "refractive_indices_for_light_polarised": {"across c": 2.203, "along c": 2.138}}, "ground_state": {"method": "r²SCAN", "program": "dft", "energy_above_hull_meV_per_atom": 21, "magnetic_order": "none"}, "notes_on_the_results": {"notes": ["The electrons' response keeps r²SCAN's own gap, which is about 3.1 eV on its k-mesh, though a mesh can miss the band edges. The cell is clamped, as above its acoustic resonances, so the part that a piezoelectric strain adds is left out.", "An assumed error of 0.06 eV/Å² in the force constants could change the largest r by about 0.72 pm/V.", "The product n³r is largest for about the same light and field as r.", "The ratio of n³r to the clamped permittivity along the field is largest for about the same light and field as n³r. That permittivity is 29.6.", "The remaining notes are on the crystal's structure and ground state.", "Without spin–orbit coupling, a wide gap in r²SCAN of an oxide of Bi is typically within about 10% of the measured edge of absorption."]}, "run_times": {"this_property": ["r²SCAN DFPT Raman tensors and χ⁽²⁾ with their ground state (10 atoms, 3×3×3 k-mesh, 6×6×6 k-mesh for the density and further k-points of its own for the field's response): 57 s on 16 vCPUs (AMD EPYC).", "r²SCAN DFPT Γ-point phonons, permittivity and Born charges with their ground state (10 atoms, 4×4×4 k-mesh, further k-points of its own for the field's response): 22 s on 16 vCPUs (AMD EPYC).", "Together these used 21 vCPU-minutes."]}}